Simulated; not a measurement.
{"formula": "Ca5Ga2Al3Sn", "space_group": "P-6m2", "property": "optical response and colour of a metal", "method": {"name": "r²SCAN", "program": "dft", "known_error": "In our tests on 21 metals, its reflectance near 633 nm missed the measured one by 4 percentage points in the median, but by 19 to 28 in copper, TiN and AuAl₂, and in an earlier test by 38 in VN."}, "notes": ["The spectrum is that of independent particles, without local fields or spin–orbit coupling. The free electrons' damping isn't calculated, but taken as 0.1 eV. The transitions between bands are smeared by 0.1 eV, and their lifetimes, which would smooth peaks and dips, are left out.", "A reflectance is a flat surface's at normal incidence, and the colour is that of its mirror reflection in daylight. They and ε are means over polarisations. The film is free-standing and has that mean ε, and the sunlight is AM1.5G. The sphere is far smaller than the wavelength, and a value for a range is a mean over photon energy. The dip is the lowest clear local minimum from 390 to 750 nm, and its place is only rough.", "The lowest plasmon is taken as the first energy at which ε₁ rises through zero with an ε₂ under 2, or under 5 if that zero is sharp. The strongest peak of energy loss can lie far higher. Over 8 eV ε₁ often grazes zero, so the plasmon can be many eV wide, and another zero could have counted. Its energy hasn't been tested against measurement."], "structure": {"cell": {"a": 5.51, "c": 10.251}, "sites": [["Ca", "1a", 0, 0, 0], ["Ca", "2h", "1/3", "2/3", 0.3244], ["Ca", "2i", "2/3", "1/3", 0.1904], ["Ga", "2g", 0, 0, 0.2948], ["Al", "3k", 0.8299, 0.1701, 0.5], ["Sn", "1c", "1/3", "2/3", 0]], "relaxed_in": "r²SCAN", "starting_structure": "a calculated one from the Open Quantum Materials Database"}, "values": {"unscreened_plasma_energy_of_free_electrons_eV": 2.44, "least_unscreened_plasma_energy_over_polarisations_eV": 2.33, "polarisation_of_plasmon_and_onset": "none, as they are those of the mean ε", "lowest_plasmon_eV": 12.54, "interband_onset_eV": null, "reflectance_percent": {"450 nm": 54, "550 nm": 57, "633 nm": 54, "650 nm": 55}, "permittivity_at_633_nm": {"ε1": -0.45, "ε2": 20}, "dip_in_reflectance": {"wavelength_nm": 600, "reflectance_percent": 50}, "interband_ε2": {"0.5 eV": 28, "0.75 eV": 24, "1 eV": 24, "1.25 eV": 30, "1.5 eV": 29, "2 eV": 19, "3 eV": 13, "5 eV": 6.3}, "plasmonic_quality_−ε1/ε2_at_633_nm": 0.02, "colour_CIELAB": {"L*": 79, "a*": -5, "b*": 1, "C*": 5}, "sunlight_absorbed_by_an_opaque_piece_percent": 45, "daylight_through_a_10_nm_film_percent": 21, "width_of_hyperbolic_range_eV": 0.0, "absorption_of_a_small_sphere_in_water_um2_per_um3": {"400 to 700 nm": 15, "700 to 1350 nm": 4.4}, "mean_interband_ε2_from_800_to_2500_nm": 26}, "ground_state": {"method": "r²SCAN", "program": "dft", "energy_above_hull_meV_per_atom": 1, "magnetic_order": "none"}, "notes_on_the_results": {"notes": ["The free electrons' plasma energy is 2.44 eV (2.5 across c and 2.3 along c). The mean ε₁ first rises through zero at 0.52 eV, but with an ε₂ of 31 that is too damped to count as a plasmon. The lowest zero that is sharp, or has little loss, is the plasmon at 12.54 eV.", "Up to 8 eV, the mean ε₂ of the transitions between bands has a local peak of 31 at 1.2 eV. It is already over 1 at 0.3 eV, the lowest energy that is looked at, so no onset is given. A clear window, in which it stays under 1 just above the plasmon, is looked for only where the plasmon lies under 5 eV.", "At 633 nm, depending on the polarisation, it reflects 52% across c and 58% along c, a contrast of 5 points by the unrounded values.", "Between 0.5 and 5 eV, a small sphere of it in water absorbs with its most prominent peak at 2.02 eV, where its cross-section for each volume is 11 μm² per μm³ and ε is 2.0 + 16i for the polarisation that absorbs most. By 5 eV that cross-section has risen further, to 82. The sphere's plasmon needs ε₁ near −3.5 and a small ε₂.", "From 1.90 eV to 2.31 eV, ε₁ is negative for one polarisation and positive for another, and that is the widest of several such stretches. But to count as hyperbolic it has to be larger in size than ε₂ in both, and no such range is 0.05 eV wide. Within that stretch it comes nearest at 2.21 eV, where ε is 6.0 + 23i across c and −5.4 + 22i along c."]}, "run_times": {"this_property": ["r²SCAN single point with independent-particle optics (11 atoms, 320 k-points, 150 bands, k·p interpolation between the k-points): 81 s on 4 vCPUs (AMD EPYC)."]}}